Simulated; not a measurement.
{"formula": "CoVSe3", "space_group": "Ama2", "property": "refractive index and optical absorption", "method": {"name": "r²SCAN+rVV10 by independent particles, moved to HSE06's gap, without excitons, local fields, phonons or spin–orbit coupling", "program": "dft", "known_error": "We have no test on magnets, and in our tests on 54 other crystals with direct gaps over 1.2 eV, it missed the refractive index measured below the gap by 3% on average."}, "notes": ["HSE06 can open a false gap in a magnetic chalcogenide, pnictide or intermetallic compound of V, Cr, Fe, Co or Ni that is really a metal, or make a real gap far too wide: in one of our tests three times the measured one.", "The onsets share the error of HSE06's gap. In our tests on 44 magnetic insulators of 3d metals, HSE06 missed the measured gap, mostly an edge of absorption, by 0.7 eV on average, and was usually too wide.", "The remaining notes are on the crystal's structure and ground state.", "r²SCAN's large moments can open a gap in a chalcogenide or pnictide of Fe, Co or Ni that is really a metal, as FeSe is, though a real gap may also be over twice as wide.", "r²SCAN+rVV10 can choose the wrong magnetic order, or give one to a crystal that really has none."], "caution": "Some of these results are doubtful; see the notes after them.", "values": {"refractive_index_at_long_wavelengths": 4.38, "electronic_permittivity": 19.2, "refractive_index_at_589_nm": 2.95, "refractive_index_at_589_nm_by_polarisation": {"along a": 2.78, "along b": 3.51, "along c": 2.77}, "birefringence_at_long_wavelengths": 1.513, "birefringence_at_589_nm": 0.732, "abbe_number": null, "onset_of_direct_absorption_at_1_per_μm_eV": 0.96, "onset_above_band_gap_eV": 0.0, "onset_of_direct_absorption_at_10_per_μm_eV": 1.0, "direct_absorption_at_589_nm_per_μm": 44, "efficiency_of_an_ideal_solar_cell_0.5_μm_thick_by_direct_absorption_percent": 31.1}, "structure": {"cell": {"a": 3.577, "b": 21.245, "c": 5.803}, "sites": [["Co", "4b", 0.25, 0.1323, 0], ["V", "4b", 0.25, 0.3299, 0.1521], ["Se", "4b", 0.25, 0.1255, 0.3941], ["Se", "4b", 0.25, 0.2334, 0.845], ["Se", "4b", 0.25, 0.4268, 0.3669]], "relaxed_in": "r²SCAN+rVV10", "starting_structure": "a calculated one from the Alexandria database"}, "ground_state": {"method": "r²SCAN+rVV10", "program": "dft", "energy_above_hull_meV_per_atom": 148, "magnetic_order": "antiferromagnetic"}, "notes_on_the_results": {"notes": ["Every transition is moved up by 0.67 eV, which makes the least direct gap 0.96 eV, as in HSE06. That is also its band gap.", "The transition across r²SCAN+rVV10's least direct gap is weak: its Kane energy 2|p|²/m is 0.01 eV, as a mean over polarisations (0.01 along a, 0.02 along b and 0.01 along c). The first transition at that point whose mean Kane energy is 1 eV or more lies 2.83 eV higher. But absorption is strong just above that gap, so the transition across the least direct gap doesn't describe the edge.", "Up to 8 eV, the mean ε₂, smoothed by 0.1 eV, has a peak of 24 at 1.4 eV.", "Light of 589 nm lies above the direct gap, so the index there is the real part of a complex one, which we haven't tested and which can change fast with the wavelength. The mean index doesn't rise from 656 nm to 486, where it is 3.50 and 2.95, so it has no Abbe number.", "Sunlight (AM1.5G) offers 50.5 mA/cm² above the band gap of 0.96 eV, of which a film 500 nm thick on a mirror, with no reflection at its front, absorbs 50.4. With only the radiative loss of a perfect absorber with that gap, a film's efficiency would be 31.1%. That is as uncertain as the absorption near the edge.", "The shift exceeds the gap that it corrects, so the strength of the absorption near the edge is uncertain. Where that absorption is strong, the index is uncertain too, even at long wavelengths. In a magnet one shift for all transitions is crude, and those within an ion's own shell, which colour many such crystals, are missing. Its magnetic order, with its orbitals, has less symmetry than the given structure, and so adds to any difference between polarisations. Domains, or warmth, would average that part out. Local fields would lower the index and the absorption most for light polarised perpendicular to its layers. In our tests on four layered semiconductors, that index less the one within the layers was 0.2 to 0.6 too high, so a large birefringence may be half the real one, and a small one many times too small or of the wrong sign.", "The order of its spins splits polarisations that the given structure makes alike, so the spread of the onsets is unsure, and the birefringence may owe something to that order.", "The remaining notes are on the crystal's structure and ground state.", "In its magnetic order, a distortion strains the crystal by up to 0.6% and shifts atoms by up to 0.04 Å, which is averaged out in the structure that is given."]}, "run_times": {"this_property": ["HSE06 single point with band energies, 3 runs (20 atoms, 25 k-points, spin-polarised): from 2.4 min (bands at 10 k-points) to 2.7 min (bands at 5 k-points) on 32 vCPUs (Intel Xeon), summing to 7.6 min.", "PBEsol+U single point, 6 runs (20 atoms, 6 k-points, spin-polarised): 17 to 36 s each on 4 vCPUs (Intel Xeon), summing to 2.6 min.", "PBEsol+U search for the lowest filling of the orbitals (20 atoms, 6 k-points, spin-polarised, light settings): 5.8 min on 4 vCPUs (Intel Xeon).", "r²SCAN+rVV10 single point with independent-particle optics (20 atoms, 216 k-points, 108-point k-mesh for the optics, 279 bands, k·p interpolation between the k-points, spin-polarised): 9.2 min on 16 vCPUs (Intel Xeon).", "r²SCAN+rVV10 single point with independent-particle optics (20 atoms, 216 k-points, 1 k-point for the optics, 65 empty bands, spin-polarised): 4.3 min on 16 vCPUs (Intel Xeon).", "Together these used 8.2 vCPU-hours."]}}